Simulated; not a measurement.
{"formula": "Ba4Te3Se", "space_group": "Pmmm", "property": "refractive index and optical absorption", "method": {"name": "r²SCAN+rVV10 by independent particles, moved to HSE06's gap, without excitons, local fields, phonons or spin–orbit coupling", "program": "dft", "known_error": "In our tests on 54 crystals with direct gaps over 1.2 eV, it missed the refractive index measured below the gap by 3% on average, while Abbe numbers were about a quarter too high, and absorption near the edge was often only half the measured."}, "notes": ["If p, d or f levels of Te form a band edge, spin–orbit coupling mixes them, which can brighten a weak or forbidden transition, though not one that parity forbids.", "The onsets share the error of HSE06's gap. In our tests on 150 semiconductors to which it gave 1 to 4 eV, HSE06 missed the measured gap by 0.3 eV on average, and was up to about 1 eV too narrow in ionic ones.", "The remaining notes are on the crystal's structure and ground state.", "The gap in r²SCAN+rVV10 is typically 20 to 30% too narrow, by our tests.", "With spin–orbit coupling a gap in r²SCAN+rVV10 is usually too narrow, so it needn't be nearer the real one than the gap without."], "caution": "Some of these results are doubtful; see the notes after them.", "structure": {"cell": {"a": 4.881, "b": 6.93, "c": 9.795}, "sites": [["Ba", "1a", 0, 0, 0], ["Ba", "1c", 0, 0, 0.5], ["Ba", "2t", 0.5, 0.5, 0.2628], ["Te", "1e", 0, 0.5, 0], ["Te", "2s", 0.5, 0, 0.2519], ["Se", "1g", 0, 0.5, 0.5]], "relaxed_in": "r²SCAN+rVV10", "starting_structure": "a calculated one from the Open Quantum Materials Database"}, "values": {"refractive_index_at_long_wavelengths": 2.3, "electronic_permittivity": 5.3, "refractive_index_at_589_nm": 2.5, "birefringence_at_long_wavelengths": 0.002, "birefringence_at_589_nm": 0.005, "abbe_number": null, "onset_of_direct_absorption_at_1_per_μm_eV": 2.67, "onset_above_band_gap_eV": 0.34, "onset_of_direct_absorption_at_10_per_μm_eV": 2.9, "direct_absorption_at_589_nm_per_μm": 0, "efficiency_of_an_ideal_solar_cell_0.5_μm_thick_by_direct_absorption_percent": 8.3}, "ground_state": {"method": "r²SCAN+rVV10", "program": "dft", "energy_above_hull_meV_per_atom": 17, "magnetic_order": "none"}, "notes_on_the_results": {"notes": ["Every transition is moved up by 0.40 eV, which makes the least direct gap 2.33 eV, as in HSE06. That is also its band gap.", "The transition across r²SCAN+rVV10's least direct gap, at Γ, is forbidden or nearly so: its Kane energy 2|p|²/m is under 0.01 eV. The first transition at that point whose mean Kane energy is 1 eV or more lies 0.33 eV higher.", "Direct absorption that is under 1 per μm, but can still matter in a thick piece, begins at the least direct gap of 2.33 eV.", "The polarisations' onsets lie close together: their spread, from where one reaches 1 per μm to where all do, is 0.06 eV.", "Up to 9 eV, the mean ε₂, smoothed by 0.1 eV, has a peak of 8.3 at 6.1 eV.", "The mean index rises by 0.2430 from 656 to 486 nm, for an Abbe number of 6.2, which doesn't count, since the crystal absorbs at or near those wavelengths.", "Sunlight (AM1.5G) offers 8.4 mA/cm² above the band gap of 2.33 eV, of which a film 500 nm thick on a mirror, with no reflection at its front, absorbs 4.5. With only the radiative loss of a perfect absorber with that gap, a film's efficiency would be 8.3%.", "Spin–orbit coupling, which is left out, narrows the least direct gap by 0.26 eV, and may move the onsets by as much. The absorption at 589 nm could then be much stronger."]}, "run_times": {"this_property": ["HSE06 single point with band energies (8 atoms, 32 k-points, bands at 1 k-point): 15 s on 16 vCPUs (AMD EPYC).", "r²SCAN+rVV10 single point with independent-particle optics (8 atoms, 48 k-points, 24-point k-mesh for the optics, 128 bands, k·p interpolation between the k-points): 63 s on 4 vCPUs (AMD EPYC).", "r²SCAN+rVV10 single point with independent-particle optics (8 atoms, 48 k-points, 1 k-point for the optics, 39 empty bands): 22 s on 4 vCPUs (AMD EPYC).", "Together these used 9.7 vCPU-minutes."]}}